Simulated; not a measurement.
{"formula": "InSb2Te", "space_group": "P4/mmm", "property": "orbital make-up of the electronic states", "method": {"name": "r²SCAN+rVV10, with Löwdin's projections of the states", "program": "our DFT code", "known_error": "In our tests on 61 crystals, our DFT code and VASP agreed within 0.05 eV on a centre and 1 point on a share nine times in ten, but another choice of orbitals often changes a share by 10 to 60% of itself, and typically moves a centre by 0.1 eV, or by 0.3 for an early metal's d and 0.7 for a metal's p."}, "notes": ["Our DFT code projects the states on free atoms' orbitals, made orthogonal by Löwdin's method, and our own script averages over energy, so counts and shares are approximate.", "A shell's centre is the mean energy of the middle 80% of its filled states, over all its element's atoms, and its marks are the means around their 10% and 90% points. Its count includes its share of the bonds, so a formally empty shell has one too.", "Energies are from the Fermi level, and states are counted down to −17 eV. A shell may have gaps between its marks, so its centre is a mean and needn't be a level. Weight in a distant band can pull a mark far out, and the centre too.", "Densities of states are of both spins, and are converged to about 5%, except beside narrow peaks and in dips. Those at the Fermi level are averaged over about 0.1 eV, so beside a steep edge they take in its tail.", "The rest of the states lies in shells that aren't named, such as most elements' outer s, or in no orbital, as between the atoms.", "These states are calculated without spin–orbit coupling, which would split In 5p, Sb 5p and Te 5p."], "values": {"filled_shells": {"In 5s": {"electrons_per_atom": 1.4, "centre_eV": -5.06, "lower_mark_eV": -9.2, "upper_mark_eV": -0.9}, "In 5p": {"electrons_per_atom": 1.7, "centre_eV": null, "lower_mark_eV": null, "upper_mark_eV": -1.2}, "Sb 5s": {"electrons_per_atom": 1.7, "centre_eV": -9.2, "lower_mark_eV": -11.8, "upper_mark_eV": -3.9}, "Sb 5p": {"electrons_per_atom": 3.2, "centre_eV": -3.18, "lower_mark_eV": -7.7, "upper_mark_eV": -0.8}, "Te 5s": {"electrons_per_atom": 1.7, "centre_eV": -11.72, "lower_mark_eV": -12.8, "upper_mark_eV": -6.8}, "Te 5p": {"electrons_per_atom": 4.2, "centre_eV": -3.4, "lower_mark_eV": -6.5, "upper_mark_eV": -1.3}}, "states_at_the_fermi_level_per_eV_per_atom": 0.48, "mean_states_per_eV_per_atom_in_ranges_from_the_fermi_level": {"−1.5 to 0 eV": 0.42, "−0.3 to 0 eV": 0.46, "0 to 0.3 eV": 0.58, "0 to 1.5 eV": 0.41}, "shares_at_the_fermi_level_percent": {"Sb 5p": 53, "Te 5p": 15, "In 5s": 13, "In 5p": 9, "Sb 5s": 6, "Te 5s": 2, "the rest": 3}, "states_at_the_fermi_level_per_eV_per_atom_of_its_element": {"In 5s": 0.25, "In 5p": 0.17, "Sb 5s": 0.056, "Sb 5p": 0.51, "Te 5s": 0.036, "Te 5p": 0.29}}, "structure": {"cell": {"a": 4.377, "c": 6.096}, "sites": [["In", "1a", 0, 0, 0], ["Sb", "1b", 0, 0, 0.5], ["Sb", "1d", 0.5, 0.5, 0.5], ["Te", "1c", 0.5, 0.5, 0]], "relaxed_in": "r²SCAN+rVV10", "starting_structure": "a calculated one from the Alexandria database"}, "ground_state": {"method": "r²SCAN+rVV10", "program": "our DFT code", "energy_above_hull_meV_per_atom": 74, "magnetic_order": "none"}, "notes_on_the_results": {"notes": ["Part of In 5p lies far down, among the s bands, which pull its lower mark down to −12.1 eV, and can pull its centre too, which comes out at −4.88 eV, so neither is given as a value.", "Within 1.5 eV of the Fermi level the density of states, per eV and atom and averaged over about 0.1 eV, is highest (0.63) at −1.45 eV. Within 1.5 eV of the Fermi level it is lowest (0.18) at +0.75 eV."]}, "run_times": {"this_property": ["Our DFT code, r²SCAN+rVV10 single point with density of states (4 atoms, 384 k-points, 2,475-point k-mesh for the density of states): 26 s on 4 vCPUs (AMD EPYC)."]}}